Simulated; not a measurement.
{"step": "cyclo[CH(O)CH2CH2CHCHCH2CH2CH]* → cod* + O*", "abbreviations": {"cod": "1,5-cyclooctadiene, C8H12"}, "face": "Rh(111)", "about": "Part of a network of reactions for the thermal atomic layer deposition of Rh on itself. The slab was cut from the crystal at rev-vdW-DF2's lattice (a = 3.811 Å), and is 6.6 Å thick, with its lowest 50% of atoms held. In rev-vdW-DF2's tests of this slab with Cl, CO and an adatom, a finer k-mesh than the energies' moved an energy of adsorption by up to 0.01 eV (0.6%), a wider cell (where the site was the same) by 0.04 eV (2.1%), and more held layers by 0.06 eV (3.0%), where the percentages are of those energies' mean size. The clean slab has no moment in rev-vdW-DF2, but r²SCAN+rVV10 has a magnetic state that is 3 meV an atom lower, which isn't used.", "method": "Plane-wave PAW DFT in our DFT code. rev-vdW-DF2 made the structures and vibrations, from starts that learned potentials proposed, and r²SCAN+rVV10, optB88-vdW and RPBE are single points on those structures. optB88-vdW is close kin to rev-vdW-DF2, so their agreement shows little, and RPBE has no dispersion, so it binds large fragments too weakly. A star marks what is adsorbed. Each fragment is alone in its cell on a clean face, where a film that grows is crowded and rough. Energies are electronic, with no zero-point energy unless they say so. The slab is Rh64, with its lowest 32 atoms held, in a cell of 1.01 nm² by 25 Å, with a dipole correction. Its k-mesh is 2×2 shifted for structures and 3×3 shifted for energies, which are extrapolated from a Gaussian smearing of 0.2 eV. Each energy had a search for lower electronic states. rev-vdW-DF2's also tested for a magnet, and the other methods have spin only where it found one. Wavenumbers are with the slab held still, so by the reduced mass the stretch of a bond to one of its atoms is too low, by up to about half where that atom is much the lighter. Reactants and products are each at their lowest found, and apart, from runs that aren't among those timed here. Atoms count as bonded within 1.22 times the sum of their covalent radii plus 0.1 Å, and hollows of different stacking aren't told apart.", "search": "The learned potential PET-MAD began 18 scans and 40 guesses with the bonds half made, and refined the lowest, which it also tried at 24 other places. Another learned potential climbed from 32 copies of the lowest tops. DFT tried 4 of the lowest paths, and a lower one may exist. Moves between sites and conformers are taken to be faster than the step. One calculator jumped between all these structures, which is the likely cause of any warning on its trajectory's energy.", "known_errors": ["Against 15 barriers of small molecules on Ru, Rh, Ir and NiAl, derived from measurements (three are those of functionals that match molecular beams, one of them RPBE), the mean absolute error was 0.41 eV (46% of the mean size) in rev-vdW-DF2, 0.50 (55%) in r²SCAN+rVV10, 0.35 (39%) in optB88-vdW and 0.16 (18%) in RPBE. On average rev-vdW-DF2 put the 7 from the gas 0.56 eV (77%) too low, the 5 splittings on the surface 0.29 eV (31%) too low and the 3 recombinations 0.28 eV (22%) too high. In rev-vdW-DF2, 29 differences between them of over 0.2 eV (0.87 on average) were 58% off, and 86% had the right sign. So rev-vdW-DF2 missed our pass mark (0.2 eV and 25%, with differences under 50% off and 85% right in sign). RPBE met it. Trends between faces are barely tested. No measured case had a halogen, a precursor or a large ligand, or was on Mo or a silicide.", "A random 162 steps were searched again on PET-MAD alone, about three times as hard and from another seed. In rev-vdW-DF2 its top was over 0.1 eV lower (about 14% of a typical barrier) in 24, and that much higher in 11. Only 10 of the lower ones were converged saddles that lead to the products, and those were at most 0.5 eV lower.", "As a test of the program alone, VASP made r²SCAN+rVV10 single points on the same structures for 1099 steps of smaller fragments without spin. Its barriers differed from our DFT code's by a mean 0.004 eV (0.6% of their mean size), and by at most 0.03."], "outcome": "The top is a saddle that was converged on DFT's forces, with a negative curvature along its mode. DFT relaxations from its two sides gave the structures before and after it. Those could stop at 0.05 eV/Å, so either may be a shelf and no true minimum.", "top_above_the_reactants_eV": {"rev-vdW-DF2": 0.76, "r²SCAN+rVV10": 0.85, "optB88-vdW": 0.77, "RPBE": 0.87, "range": "0.11 eV, 14% of their mean size (0.09 eV without RPBE)"}, "reaction_energy_eV": {"rev-vdW-DF2": -0.59, "r²SCAN+rVV10": -0.66, "optB88-vdW": -0.53, "RPBE": -0.54, "range": "0.13 eV, 22% of their mean size (0.13 eV without RPBE)", "signs": "agree"}, "rates": {"about": "By transition-state theory, at kT/h over the highest in free energy of the top and the two sides, with no tunnelling, diffusion or count of equivalent paths. Where two fragments meet, a constant is per site, and is to be multiplied by both coverages. The adsorbate's atoms vibrate harmonically on a rigid slab, with imaginary modes and those under 50 cm⁻¹ raised to that, which understates the entropy of what is loosely bound.", "°C": [200, 300, 400], "forward": {"rev-vdW-DF2_zero_point_change_to_the_top_eV": -0.08, "rev-vdW-DF2_prefactor_over_the_top_at_300_°C_per_s": "7.6e+12", "log10_rate_constant_per_s": {"rev-vdW-DF2": [5.5, 6.8, 7.8], "r²SCAN+rVV10": [4.6, 6.1, 7.1], "optB88-vdW": [5.4, 6.8, 7.7], "RPBE": [4.4, 5.9, 7.0], "range": [1.1, 0.9, 0.8], "range_without_RPBE": [0.9, 0.7, 0.7]}}, "backward": {"rev-vdW-DF2_zero_point_change_to_the_top_eV": 0.0, "rev-vdW-DF2_prefactor_over_the_top_at_300_°C_per_s": "3.6e+12", "log10_rate_constant_per_s": {"rev-vdW-DF2": [-1.8, 0.7, 2.5], "r²SCAN+rVV10": [-3.5, -0.7, 1.3], "optB88-vdW": [-1.3, 1.2, 2.9], "RPBE": [-2.4, 0.2, 2.1], "range": [2.2, 1.9, 1.6], "range_without_RPBE": [2.2, 1.9, 1.6]}}}, "in_rev-vdW-DF2": {"apart": {"cyclo[CH(O)CH2CH2CHCHCH2CH2CH]*": "O to 2 Rh; C to 1 Rh (×3)", "cod*": "C to 1 Rh (×4); H to 1 Rh", "O*": "O to 3 Rh"}, "along_the_path": {"before": {"eV_against_the_top_on_the_structures_mesh": -0.54, "parting_O1–C2_Å": 1.45, "bonded": "O to 2 Rh; C to 1 Rh (×2); C to 2 Rh; H to 1 Rh"}, "top": {"eV_against_the_top_on_the_structures_mesh": 0.0, "parting_O1–C2_Å": 1.96, "bonded": "O to 3 Rh; C to 1 Rh (×3); H to 1 Rh"}, "after": {"eV_against_the_top_on_the_structures_mesh": -1.02, "parting_O1–C2_Å": 3.33, "bonded": "O to 3 Rh; C to 1 Rh (×4)"}}, "at_the_top": {"bonds_to_the_slab_Å": {"O1–Rh(s)": [2.01, 2.04, 2.14], "C4–Rh(s)": [2.21], "C12–Rh(s)": [2.11], "C14–Rh(s)": [2.18], "H15–Rh(s)": [1.96]}, "own_bonds_Å": {"C2–C4": 1.44, "C4–C6": 1.53, "C6–C9": 1.53, "C9–C12": 1.51, "C12–C14": 1.48, "C14–H15": 1.15, "C14–C16": 1.53, "C2–C19": 1.5, "C16–C19": 1.55}, "bader_charge_e": -0.71, "bader_charges_e": {"O1": -0.78, "C2": 0.1, "C4": -0.12, "C6": 0.04, "C9": 0.05, "C12": -0.08, "C14": -0.11, "C16": 0.06, "C19": 0.06}, "work_function_eV": {"clean": 5.43, "with_it": 4.14}, "d_band_centre_of_the_bonded_atoms_when_clean_eV": -1.77, "largest_move_of_a_slab_atom_Å": 0.25, "wavenumbers_cm-1": "414i 78 99 128 196 197 220 231 283 300 315 355 373 453 465 494 567 613 674 722 755 791 820 829 838 894 948 954 979 1000 1032 1046 1111 1146 1167 1178 1184 1210 1223 1262 1268 1294 1319 1322 1340 1348 1371 1404 1414 1419 1440 2396 2835 2838 2844 2862 2884 2890 2920 2953 2963 2987 3038", "structure_Å": "O1 0.00 0.00 1.39; C2 1.03 -0.90 2.79; H3 0.19 -1.61 2.86; C4 2.26 -1.47 2.29; H5 2.13 -2.57 2.21; C6 3.59 -1.15 2.96; H7 3.59 -1.64 3.96; H8 4.37 -1.69 2.39; C9 4.05 0.30 3.15; H10 5.15 0.29 3.21; H11 3.70 0.68 4.13; C12 3.65 1.35 2.12; H13 4.34 2.21 2.23; C14 2.25 1.81 2.03; H15 2.26 2.94 1.88; C16 1.27 1.65 3.20; H17 0.31 2.08 2.89; H18 1.65 2.27 4.03; C19 1.00 0.23 3.77; H20 1.74 0.00 4.56; H21 0.02 0.26 4.26; Rh(s) -0.10 -1.44 0.00; Rh(s) -1.42 0.91 0.08; Rh(s) 1.36 0.98 0.22; Rh(s) 2.61 -1.43 0.11; Rh(s) 4.02 0.91 0.09; Rh(s) 2.62 3.28 -0.01"}}, "run_times": ["a search for a fragment's poses with the learned potential PET-MAD (85 atoms): 544 s on 16 vCPUs (AMD EPYC).", "a search for a step's saddles with the learned potential PET-MAD (85 atoms): 939 s on 16 vCPUs (AMD EPYC).", "rev-vdW-DF2 search for a saddle and its ends in our DFT code, with the learned potential PET-MAD choosing the steps, 2 runs (85 atoms): 468 to 872 s each on 16 vCPUs (AMD EPYC).", "rev-vdW-DF2 relaxation of a slab in our DFT code (64 atoms): 27 s on 16 vCPUs (AMD EPYC).", "rev-vdW-DF2 single point on a slab in our DFT code, with a search for lower electronic states, 3 runs (64 to 85 atoms): 18 to 381 s each on 16 vCPUs (AMD EPYC).", "r²SCAN+rVV10 single point on a slab in our DFT code, with a search for lower electronic states, 2 runs (64 to 85 atoms): 101 to 156 s each on 16 vCPUs (AMD EPYC).", "optB88-vdW single point on a slab in our DFT code, with a search for lower electronic states, 2 runs (64 to 85 atoms): 40 to 81 s each on 16 vCPUs (AMD EPYC).", "RPBE single point on a slab in our DFT code, with a search for lower electronic states, 2 runs (64 to 85 atoms): 29 to 56 s each on 16 vCPUs (AMD EPYC).", "searches for saddles and their ends with a learned potential, and not DFT (85 atoms): 12 s on one shared H100.", "rev-vdW-DF2 force constants of an adsorbate by finite differences in our DFT code, 4 runs (85 atoms): 473 to 736 s each on 16 vCPUs (AMD EPYC)."]}